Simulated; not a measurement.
{"material": "amorphous Ti₅₂La₄₈ oxide", "nominal_atomic_percent": {"La": 17.39, "O": 63.77, "Ti": 18.84}, "how_its_cells_were_made": "The learned potential PET-MAD-S 1.6 cooled 6 melts of about 101 atoms (starting temperature 3500 to 4200 K) at 77 to 93 K/ps, with its pressure corrected to DFT's, to 45% of their starting temperature, and then to 300 K in a few ps. VASP, in r²SCAN+rVV10 without spin, then relaxed each glass's atoms and volume at 0 K. Springs kept the hot anions from pairing. So fast a quench leaves more disorder than a real glass has, and the composition may really crystallise or unmix.", "cells": 6, "density": {"method": "The volume that VASP's r²SCAN+rVV10 gave after the learned potential's quench.", "known_error": "It was 4% from the measured density (root mean square) in 45 oxide glasses and dense films.", "g_per_cm3": 5.24}, "thermal_conductivity": {"method": "Calculated by the harmonic theory of Allen and Feldman, in r²SCAN+rVV10 without spin, by our plane-wave PAW DFT code. That relaxed each cell's atoms again at its volume, to 0.003 eV/Å, and found its force constants by perturbation theory, at 500 eV and Γ. They were interpolated to 4×4×4 wavevectors, with the long-ranged forces of the Born charges. A mode's diffusivity sums its couplings to the others by the heat flux, and we gave that sum's delta function a Gaussian's standard deviation of 1 to 1.1 meV, which is four spacings of the lower half of the modes. The modes have Bose–Einstein statistics, and the structure is frozen at every temperature. Anharmonicity, the long free paths of sound waves, any electrons' heat and a film's interfaces are left out.", "known_error": "It usually reads low, and it failed its check on films. For about 55 bulk oxide glasses at room temperature, it gave a median 0.8 of the measured value, and 0.65 to 1.1 for eight in ten. About a quarter of those were measured as diffusivities, which we multiplied by our own heat capacities. For 19 oxide and nitride films the median was 0.8 too, but that range was 0.5 to 1.6, and it predicted the changes between one laboratory's films no better than assuming none. In–Zn and In–Ga–Zn oxides read 0.45 to 0.75, and no oxide of Hf or Zr could be checked. Other temperatures are nearly unchecked, and the cold values can be much lower still, as Si₃N₄'s was at 100 K.", "numerical_tests": "In tests on three to fourteen oxide cells each, other k-points, a higher cutoff or HSE06 moved the value at 300 K by under 2%. Twice the atoms moved Al₂O₃'s by 2%, and SiO₂'s by −1 ± 8%. VASP's force constants, with our own sum, agreed within 3% in two cells.", "cautions": ["Some of these results are doubtful; see the notes after them."], "at_300_k_w_per_m_k": 0.829, "its_standard_error_over_the_cells": 0.02, "by_cell_at_300_k_w_per_m_k": {"1": 0.831, "2": 0.776, "3": 0.834, "4": 0.862, "5": 0.89, "6": 0.782}, "thermal_diffusivity_at_300_k_mm2_per_s": 0.355, "by_temperature_w_per_m_k": {"100 K": 0.419, "150 K": 0.576, "200 K": 0.69, "250 K": 0.771, "300 K": 0.829, "400 K": 0.901, "500 K": 0.942, "600 K": 0.966}, "notes_on_the_results": {"cautions": ["In cells 1 and 5, some interpolated modes away from Γ are imaginary, and are left out.", "In cells 1 and 5, halving or doubling the Gaussian changes the value at 100 K by 11%."]}}, "minimum_thermal_conductivity": {"method": "Cahill and Pohl's formula, for comparison, with the speeds of sound from Voigt's averages of VASP's r²SCAN+rVV10 elastic constants. For those a learned potential proposed how the ions follow a strain.", "known_error": "For about 75 oxides and nitrides, the value at 300 K was a median 1.0 times the measured one, and 0.7 to 1.6 for eight in ten. Such cells' Young's moduli average about a fifth under the measured ones, so the speeds are probably a tenth low.", "longitudinal_and_transverse_speeds_km_per_s": [5.14, 2.51], "at_300_k_w_per_m_k": 0.88, "at_high_temperature_w_per_m_k": 0.98}, "thermodynamics": {"method": "Our harmonic sums over the same r²SCAN+rVV10 modes of our DFT code, at constant volume.", "known_error": "They weren't checked against measurements. They leave out anharmonicity, expansion, the glass transition and the configurational entropy.", "heat_capacity_j_per_g_k": {"100 K": 0.195, "150 K": 0.288, "200 K": 0.358, "250 K": 0.409, "300 K": 0.446, "400 K": 0.492, "500 K": 0.518, "600 K": 0.533}, "vibrational_entropy_at_300_k_j_per_k_and_mole_of_atoms": 21.3, "zero_point_energy_mev_per_atom": 64.2}, "vibrations": {"method": "Our sums over the same harmonic r²SCAN+rVV10 modes and Allen–Feldman diffusivities of our DFT code, with the cells pooled. A participation ratio is 1 where all atoms share a mode's energy equally.", "known_error": "They weren't checked against measurements. In four cells of various glasses, VASP's wavenumbers agreed within about 5 cm⁻¹ (root mean square). So small a cell describes the lowest band poorly, and overstates a localised mode's participation ratio.", "columns": ["per cent of the modes", "their mean diffusivity in mm²/s", "per cent of the conductivity at 300 K", "their mean participation ratio at Γ", "per cent of the infrared intensity at Γ, by the Born charges of every cell"], "by_wavenumber_per_cm": {"0 to 50": [2.2, 0.896, 7.2, 0.16, 0.3], "50 to 100": [8.3, 0.504, 15.1, 0.2, 1.1], "100 to 150": [10.0, 0.391, 13.8, 0.28, 3.9], "150 to 200": [9.3, 0.331, 10.6, 0.44, 7.1], "200 to 250": [9.2, 0.304, 9.2, 0.46, 6.9], "250 to 300": [8.8, 0.295, 8.2, 0.42, 7.6], "300 to 350": [8.3, 0.309, 7.7, 0.4, 9.2], "350 to 400": [7.7, 0.309, 6.7, 0.39, 10.7], "400 to 450": [7.1, 0.302, 5.6, 0.36, 8.0], "450 to 500": [5.6, 0.302, 4.0, 0.32, 6.9], "500 to 550": [4.9, 0.299, 3.2, 0.29, 9.2], "550 to 600": [4.1, 0.312, 2.6, 0.27, 7.6], "600 to 650": [3.5, 0.336, 2.1, 0.28, 8.9], "650 to 700": [2.8, 0.369, 1.6, 0.27, 5.6], "700 to 750": [2.8, 0.287, 1.2, 0.23, 3.2], "750 to 800": [2.9, 0.239, 0.9, 0.17, 2.3], "800 to 850": [1.8, 0.173, 0.4, 0.1, 1.0], "850 to 900": [0.5, 0.051, 0.0, 0.03, 0.5]}}, "dielectric_response": {"method": "Perturbation theory in r²SCAN+rVV10 by our DFT code, on a shifted 2×2×2 mesh, with the ions' part from the harmonic modes at Γ. One soft mode can dominate that part in a cell, so these are medians over every cell.", "known_error": "These weren't themselves checked against measurements. In 356 oxide cells both constants were a median 2% above those of a method in VASP, whose static constant erred by about 25% against measured oxides. That one was 1.6 to 1.8 times too high for five of nine films with much La or Zr, and only 0.4 to 0.6 of the four highest measured constants, those of Nb₂O₅, SrTa₂O₆, LaLuO₃ and a bismuth borate.", "electronic_dielectric_constant": 4.64, "static_dielectric_constant": 27.3, "mean_born_charges_e": {"La": 4.31, "O": -2.54, "Ti": 4.6}}, "run_times": ["r²SCAN+rVV10 relaxation, perturbation theory with a field and Allen–Feldman sums in our DFT code, 6 runs (97 to 102 atoms): 573 to 727 s each on 16 vCPUs (AMD EPYC)."]}